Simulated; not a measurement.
{"title": "AsH₃(g) → AsH₂* + H*, at two top atoms that face each other across a trough (bare Ga and bare As) on GaAs(110)", "sort": "dissociative adsorption", "process": "epitaxy on GaAs from the vapour, or its doping, pretreatment or contamination", "equation": "AsH₃(g) → AsH₂* + H*", "surface": "GaAs(110): unreconstructed, and the face of cleavage rather than the usual one of growth. It is clean. The site is two top atoms that face each other across a trough (Ga and As), which are bare. In the equation, * marks a group on the surface.", "molecules": ["arsine"], "series": [{"series": "dissociative adsorption, as the site changes (reaction: AsH₃(g) → AsH₂* + H*; crystal: GaAs; face: (110); cover of the other sites: none)", "what_changes": "the site", "here": "at two top atoms that face each other across a trough (bare Ga and bare As)"}, {"series": "dissociative adsorption, as the reaction changes (crystal: GaAs; face: (110); cover of the other sites: none; at two top atoms that face each other across a trough (bare Ga and bare As))", "what_changes": "the reaction", "here": "AsH₃(g) → AsH₂* + H*"}, {"series": "dissociative adsorption, as the crystal changes (reaction: AsH₃(g) → AsH₂* + H*; face: (110); cover of the other sites: none; site: two top atoms that face each other across a trough)", "what_changes": "the crystal", "here": "GaAs, at two top atoms that face each other across a trough (bare Ga and bare As)"}], "method": {"slab": "The slab has 5 atomic layers, and was built at the bulk's r²SCAN+rVV10 lattice constants. Its lowest layer is held, as is the underside's ending of H. The top's reconstruction and cover were chosen, and weren't tested against others. For this record DFT relaxed all but the 24 held atoms of the slab's 72 (Ga₃₀As₃₀H₁₂), in a periodic cell of 11.98 by 11.30 Å at 90° (1.35 nm²) that is 25 Å high.", "dft": "Plane-wave PAW DFT in our DFT code, with a cutoff of 510 eV (around which the plane waves fade out), a 2×2 mesh of k-points shifted from Γ by 0.5 and 0.5 of a step, Gaussian smearing of 0.02 eV and a dipole correction. Each gas is one molecule in a box, at the same cutoff. Structures were converged on r²SCAN+rVV10's own forces, to 0.03 eV/Å unless a doubt says otherwise, by our optimiser, in which a learned potential only chooses the next point. Each energy is then a single point with a search for lower electronic states, magnetic ones included. The values in HSE06-D3(BJ), rev-vdW-DF2, RPBE and ωB97M-V are such single points on r²SCAN+rVV10's structures, and not those methods' own minima or saddles. RPBE has no dispersion term, so can put a state that dispersion binds, as it does a large adsorbed molecule, far too high.", "search": "Paths were searched with the potential PET-MAD (PET-MAD-S 1.6, learned from r²SCAN without spin), with D3(BJ) added. From 2 choices of reacting atoms it relaxed 96 poses with the bonds half made, tried to climb from 9 of them to saddles, and drove the bonds from 10 other starts, and found 12 paths, repeats included. The choices were of these sorts: AsH₂ goes to the Ga atom and H to the As atom; AsH₂ goes to the As atom and H to the Ga atom. 3 of the lowest paths were then tried in DFT. The record gives one that runs downhill from the gas if there is one, and otherwise the lowest, preferring those without side reactions. Each saddle has a negative curvature in DFT, and was followed down on both sides. A lower path, or another reaction altogether, may exist. Any barrier between the gas and the path's start wasn't searched for in DFT.", "zero_point_terms": "They are harmonic, from the vibrations of 12 atoms at and around the reacting bonds, with all the others held. Each is for r²SCAN+rVV10's own states, and needn't suit a method whose value is between others.", "warnings": "The optimiser's points go through the program's interface for dynamics, which can warn of a trajectory's energy whenever the search jumps to an unrelated structure. A real change of electronic state at a given structure shows against its single point, and is then listed as a doubt."}, "known_errors": ["This sort of step missed our check against measurements. Against 3 measured activation energies of hydrides' and HCl's sticking on Si(001) and Ge(001), with zero-point terms added and the lowest of our mechanisms for each, r²SCAN+rVV10 was off by 0.33 eV on average (98% of their mean size), and too low in each. On the same structures the error was 0.26 eV (77%) in HSE06-D3(BJ), 0.21 eV (62%) in rev-vdW-DF2, 0.19 eV (57%) in RPBE. An apparent activation energy of sticking is only a rough measure of the saddle's energy from the gas.", "In 94 random steps of this kind, a second search with two to four times the tries found a path more than 0.1 eV lower, or one with no barrier, in 6, where barriers averaged 1.0 eV. Six slower ones hadn't ended, and neither search can find a mechanism that wasn't among its routes.", "On our structures, mostly of non-metals, VASP's single points repeated 133 of r²SCAN+rVV10's barriers to 0.008 eV on average (1% of their mean size), and 159 reaction energies to 0.012 eV (1%). A finer k-mesh moved such values by under 0.01 eV on average (under 1%), and by 0.17 eV at most.", "Energies are electronic ones, extrapolated to no smearing, with no zero-point, thermal or entropy terms and no spin–orbit coupling. They hold for this slab and coverage, and the slab's size wasn't varied for this case."], "reacting_bonds": {"site_and_mechanism": "AsH₂ goes to the Ga atom and H to the As atom", "bonds_to_form": ["As73–Ga5", "H74–As8"], "bonds_to_break": ["As73–H74"]}, "outcome": "One saddle was found on the path.", "values": [{"quantity": "barrier", "definition": "The energy of the saddle less that of the path's start.", "eV": {"r²SCAN+rVV10": 0.44, "HSE06-D3(BJ)": 0.46, "rev-vdW-DF2": 0.42, "RPBE": 0.47, "ωB97M-V": 0.74}, "agreement": "The slab's 4 methods with dispersion span 0.32 eV, or 73% of r²SCAN+rVV10's value.", "zero_point_term_to_add_eV": {"r²SCAN+rVV10": -0.1}}, {"quantity": "saddle's energy from the gas", "definition": "The energy of the saddle less that of the reactants apart. It's negative where the saddle lies below the gas's level.", "eV": {"r²SCAN+rVV10": -0.22, "HSE06-D3(BJ)": -0.38, "rev-vdW-DF2": -0.08, "RPBE": 0.44, "ωB97M-V": 0.07}, "agreement": "The slab's 4 methods with dispersion disagree on the sign, and span 0.45 eV, or 205% of r²SCAN+rVV10's value. RPBE, without dispersion, has the opposite sign to r²SCAN+rVV10.", "zero_point_term_to_add_eV": {"r²SCAN+rVV10": -0.04}}, {"quantity": "reverse barrier", "definition": "The energy of the saddle less that of the path's end.", "eV": {"r²SCAN+rVV10": 0.23, "HSE06-D3(BJ)": 0.24, "rev-vdW-DF2": 0.24, "RPBE": 0.27, "ωB97M-V": 0.49}, "agreement": "The slab's 4 methods with dispersion span 0.26 eV, or 113% of r²SCAN+rVV10's value.", "zero_point_term_to_add_eV": {"r²SCAN+rVV10": -0.08}}, {"quantity": "adsorption energy", "definition": "The energy of the path's start less that of the reactants apart. It's negative where the gas binds, before it reacts. Only places near the reacting sites were searched.", "eV": {"r²SCAN+rVV10": -0.66, "HSE06-D3(BJ)": -0.84, "rev-vdW-DF2": -0.5, "RPBE": -0.03, "ωB97M-V": -0.67}, "agreement": "The slab's 4 methods with dispersion agree on the sign, and span 0.34 eV, or 52% of r²SCAN+rVV10's value.", "zero_point_term_to_add_eV": {"r²SCAN+rVV10": 0.06}}, {"quantity": "reaction energy", "definition": "The energy of the path's end less that of the reactants apart. It's negative where the step releases energy. The product is the minimum in which this path ends, and may not be the lowest.", "eV": {"r²SCAN+rVV10": -0.45, "HSE06-D3(BJ)": -0.61, "rev-vdW-DF2": -0.32, "RPBE": 0.17, "ωB97M-V": -0.42}, "agreement": "The slab's 4 methods with dispersion agree on the sign, and span 0.29 eV, or 64% of r²SCAN+rVV10's value. RPBE, without dispersion, has the opposite sign to r²SCAN+rVV10.", "zero_point_term_to_add_eV": {"r²SCAN+rVV10": 0.04}}], "rate_constants": {"about": "log₁₀ of rates in s⁻¹ over one saddle at one site, by harmonic transition-state theory. Each takes its method's energies, and r²SCAN+rVV10's quantum vibrations of the atoms that the zero-point terms cover, with those under 50 cm⁻¹ raised to that. The spread is that of the methods with dispersion. It isn't the whole error, since tunnelling, other paths, anharmonic motion and the other atoms' entropy are left out. None is given where a barrier is too low for the theory, or from a molecule that the method binds by under 3kT. They haven't been checked against measurements, and aren't rates of growth or etching.", "tables": [{"of": "From the gas over the saddle. It's for a free site and an ideal gas at 1 Torr, and holds while adsorbed molecules mostly desorb again. None is given where they would mostly fill the site.", "rates": [{"celsius": 400, "log10_per_second": {"r²SCAN+rVV10": 3.8, "HSE06-D3(BJ)": null, "rev-vdW-DF2": 2.8, "RPBE": -1.1, "ωB97M-V": 1.6}}, {"celsius": 550, "log10_per_second": {"r²SCAN+rVV10": 3.6, "HSE06-D3(BJ)": 4.6, "rev-vdW-DF2": 2.7, "RPBE": -0.4, "ωB97M-V": 1.8}, "spread_in_decades": 2.8}, {"celsius": 700, "log10_per_second": {"r²SCAN+rVV10": 3.5, "HSE06-D3(BJ)": 4.3, "rev-vdW-DF2": 2.7, "RPBE": 0.1, "ωB97M-V": 2.0}, "spread_in_decades": 2.3}]}, {"of": "From the path's start over the saddle. The molecule can desorb instead, so this doesn't rank gases by how readily they react.", "rates": [{"celsius": 400, "log10_per_second": {"r²SCAN+rVV10": 9.6, "HSE06-D3(BJ)": 9.4, "rev-vdW-DF2": 9.7, "RPBE": null, "ωB97M-V": 7.3}, "spread_in_decades": 2.4}, {"celsius": 550, "log10_per_second": {"r²SCAN+rVV10": 10.1, "HSE06-D3(BJ)": 9.9, "rev-vdW-DF2": 10.2, "RPBE": null, "ωB97M-V": 8.2}, "spread_in_decades": 2.0}, {"celsius": 700, "log10_per_second": {"r²SCAN+rVV10": 10.4, "HSE06-D3(BJ)": 10.3, "rev-vdW-DF2": 10.5, "RPBE": null, "ωB97M-V": 8.9}, "spread_in_decades": 1.6}]}, {"of": "Backwards from the path's end over the saddle.", "rates": [{"celsius": 400, "log10_per_second": {"r²SCAN+rVV10": 11.3, "HSE06-D3(BJ)": 11.2, "rev-vdW-DF2": 11.2, "RPBE": 11.0, "ωB97M-V": 9.3}, "spread_in_decades": 2.0}, {"celsius": 550, "log10_per_second": {"r²SCAN+rVV10": 11.5, "HSE06-D3(BJ)": 11.5, "rev-vdW-DF2": 11.4, "RPBE": 11.3, "ωB97M-V": 9.9}, "spread_in_decades": 1.6}, {"celsius": 700, "log10_per_second": {"r²SCAN+rVV10": 11.7, "HSE06-D3(BJ)": 11.6, "rev-vdW-DF2": 11.6, "RPBE": 11.5, "ωB97M-V": 10.3}, "spread_in_decades": 1.4}]}]}, "states": {"about": "All of these are r²SCAN+rVV10's, unless a key names another method. An atom's number is its place in the cell, and a bonded neighbour is any atom within about 1.3 times the sum of the covalent radii, which at a saddle can be a mere contact. Energies count from the surface before the step, with any arriving gas far away. An imaginary wavenumber is from DFT's curvature along a direction that the optimiser's model gave, so its size is a lower limit. Stiff vibrations are the harmonic ones above 1300 cm⁻¹, of the atoms around the reacting bonds alone. A slab's gap and edges are those of the whole thin slab at its k-points, surface states and underside included, so they aren't the material's own. Those points omit Γ, so they can overstate even the slab's gap, and serve only to compare states. Where a molecule has no bound empty level, its LUMO is a state of its box. The dipole is the whole cell's, and is positive where its positive end is on top.", "in_order": [{"state": "the surface before the step", "is": "a minimum", "bonded_neighbours_Å": {"Ga5": "As17 2.41, As2 2.42, As3 2.42", "As8": "Ga11 2.42, Ga10 2.42, Ga20 2.47"}, "bader_charges_e": {"Ga5": 0.68, "As8": -0.63}, "gap_eV": {"r²SCAN+rVV10": 1.73, "HSE06-D3(BJ)": 2.11}, "band_edges_from_the_vacuum_eV": {"r²SCAN+rVV10": {"highest_filled": -5.48, "lowest_empty": -3.75}, "HSE06-D3(BJ)": {"highest_filled": -5.66, "lowest_empty": -3.54}}, "dipole_e_Å": -0.12}, {"state": "the arriving gas", "is": "a molecule of AsH₃", "lengths_Å": {"As73–H74": 1.52}, "stiff_vibrations_per_cm": [2189, 2204, 2204], "bonded_neighbours_Å": {"As73": "H76 1.52, H75 1.52, H74 1.52", "H74": "As73 1.52"}, "bader_charges_e": {"As73": 0.75, "H74": -0.25}, "homo_lumo_gap_eV": {"r²SCAN+rVV10": 6.79, "HSE06-D3(BJ)": 6.85}}, {"state": "the path's start", "is": "a minimum", "energy_eV": -0.66, "lengths_Å": {"As73–Ga5": 2.63, "H74–As8": 3.1, "As73–H74": 1.5}, "stiff_vibrations_per_cm": [2220, 2245, 2266], "bonded_neighbours_Å": {"Ga5": "As17 2.43, As3 2.45, As2 2.45, As73 2.63", "As8": "Ga11 2.42, Ga10 2.42, Ga20 2.48", "As73": "H75 1.50, H74 1.50, H76 1.51, Ga5 2.63", "H74": "As73 1.50"}, "bader_charges_e": {"Ga5": 0.71, "As8": -0.67, "As73": 0.73, "H74": -0.19, "sum over the atoms from the gas": 0.13}, "gap_eV": {"r²SCAN+rVV10": 1.77, "HSE06-D3(BJ)": 2.16}, "dipole_e_Å": 0.25}, {"state": "the saddle", "is": "a saddle", "energy_eV": -0.22, "lengths_Å": {"As73–Ga5": 2.48, "H74–As8": 1.72, "As73–H74": 1.94}, "angles_deg": {"H74–As73–Ga5": 112, "As73–H74–As8": 157}, "imaginary_wavenumber_per_cm": 505, "stiff_vibrations_per_cm": [2196, 2225], "bonded_neighbours_Å": {"Ga5": "As3 2.46, As2 2.47, As17 2.47, As73 2.48", "As8": "H74 1.72, Ga11 2.42, Ga10 2.45, Ga20 2.50", "As73": "H75 1.51, H76 1.51, H74 1.94, Ga5 2.48", "H74": "As8 1.72, As73 1.94"}, "bader_charges_e": {"Ga5": 0.72, "As8": -0.58, "As73": 0.29, "H74": 0.03, "sum over the atoms from the gas": -0.13}, "gap_eV": {"r²SCAN+rVV10": 1.7, "HSE06-D3(BJ)": 2.09}, "dipole_e_Å": 0.02}, {"state": "the path's end", "is": "a minimum", "energy_eV": -0.45, "lengths_Å": {"As73–Ga5": 2.45, "H74–As8": 1.51, "As73–H74": 2.93}, "stiff_vibrations_per_cm": [2162, 2184, 2184], "bonded_neighbours_Å": {"Ga5": "As73 2.45, As3 2.48, As2 2.48, As17 2.49", "As8": "H74 1.51, Ga10 2.45, Ga11 2.45, Ga20 2.51", "As73": "H75 1.52, H76 1.52, Ga5 2.45", "H74": "As8 1.51"}, "bader_charges_e": {"Ga5": 0.7, "As8": -0.34, "As73": 0.22, "H74": -0.17, "sum over the atoms from the gas": -0.44}, "gap_eV": {"r²SCAN+rVV10": 1.68, "HSE06-D3(BJ)": 2.08}, "dipole_e_Å": -0.19}]}, "structures": {"about": "Positions in Å of the reacting groups and the atoms that hold them, with the vacuum along +z. The slab is periodic in its plane, so two bonded atoms may be printed a cell apart. The minima and saddles are r²SCAN+rVV10's.", "the path's start": "As2 4.00 1.16 15.49; As3 8.00 1.13 15.48; Ga5 6.01 2.48 15.00; As8 3.98 6.82 15.47; Ga10 1.98 8.00 14.81; Ga11 5.98 8.01 14.81; As17 5.99 4.15 13.25; Ga20 4.01 5.58 13.32; As73 6.20 3.86 17.23; H74 5.49 5.13 17.59; H75 7.57 4.20 17.74; H76 5.76 3.02 18.41", "the saddle": "As2 4.00 1.12 15.49; As3 7.97 1.16 15.53; Ga5 5.97 2.57 15.22; As8 4.01 6.97 15.28; Ga10 1.86 8.05 14.82; Ga11 6.11 8.07 14.78; As17 6.00 4.10 13.28; Ga20 4.04 5.54 13.24; As73 5.49 4.21 17.02; H74 4.48 5.73 16.38; H75 6.73 4.57 17.79; H76 4.83 3.39 18.11", "the path's end": "As2 4.02 1.13 15.52; As3 7.96 1.13 15.51; Ga5 5.99 2.62 15.35; As8 3.99 7.10 15.11; Ga10 1.78 8.12 14.79; Ga11 6.20 8.12 14.81; As17 6.01 4.08 13.33; Ga20 4.04 5.49 13.19; As73 5.83 4.09 17.31; H74 4.02 6.17 16.29; H75 7.31 4.09 17.60; H76 5.58 2.90 18.22"}, "run_times": ["relaxations with the learned potential PET-MAD and D3(BJ) (72 atoms): 32 s on 8 vCPUs (AMD EPYC).", "search for the step's paths with the learned potential PET-MAD and D3(BJ) (76 atoms): 826 s on 16 vCPUs (AMD EPYC).", "r²SCAN+rVV10 relaxation in our DFT code, with the learned potential PET-MAD choosing the steps, 4 runs (72 to 76 atoms): 54 to 193 s each on 16 vCPUs (AMD EPYC, Intel Xeon).", "r²SCAN+rVV10 single point in our DFT code, with a search for lower electronic states, 7 runs (72 to 76 atoms): 107 to 318 s each on 16 vCPUs (AMD EPYC, Intel Xeon, Intel Xeon Platinum 8488C).", "r²SCAN+rVV10 relaxation of a molecule in our DFT code, with the learned potential PET-MAD choosing the steps (4 atoms): 14 s on 8 vCPUs (AMD EPYC).", "r²SCAN+rVV10 single point of a molecule in our DFT code, with a search for lower electronic states (4 atoms): 15 s on 8 vCPUs (AMD EPYC).", "r²SCAN+rVV10 search for saddles and their ends in our DFT code, with the learned potential PET-MAD choosing the steps (76 atoms): 699 s on 16 vCPUs (AMD EPYC).", "rev-vdW-DF2 single point of a molecule in our DFT code, with a search for lower electronic states (4 atoms): 11 s on 8 vCPUs (AMD EPYC).", "RPBE single point of a molecule in our DFT code, with a search for lower electronic states (4 atoms): 7 s on 8 vCPUs (AMD EPYC).", "HSE06-D3(BJ) single point of a molecule in our DFT code, with a search for lower electronic states (4 atoms): 12 s on 8 vCPUs (AMD EPYC).", "ωB97M-V single point of a molecule in our DFT code, with a search for lower electronic states (4 atoms): 36 s on 8 vCPUs (AMD EPYC).", "rev-vdW-DF2 single point in our DFT code, with a search for lower electronic states (72 atoms): 115 s on 16 vCPUs (Intel Xeon).", "RPBE single point in our DFT code, with a search for lower electronic states (72 atoms): 56 s on 16 vCPUs (AMD EPYC).", "HSE06-D3(BJ) single point in our DFT code, with a search for lower electronic states (72 atoms): 862 s on 16 vCPUs (Intel Xeon).", "ωB97M-V single point in our DFT code, with a search for lower electronic states (72 atoms): 2,926 s on 16 vCPUs (AMD EPYC).", "rev-vdW-DF2 single points on 3 structures in our DFT code, with a search for lower electronic states (76 atoms): 341 s on 16 vCPUs (Intel Xeon).", "RPBE single points on 3 structures in our DFT code, with a search for lower electronic states (76 atoms): 191 s on 16 vCPUs (AMD EPYC).", "HSE06-D3(BJ) single points on 3 structures in our DFT code, with a search for lower electronic states (76 atoms): 61 s on one H100.", "ωB97M-V single points on 3 structures in our DFT code, with a search for lower electronic states (76 atoms): 173 s on one H100.", "r²SCAN+rVV10 force constants by finite differences in our DFT code, 4 runs (72 to 76 atoms): 950 to 1,737 s each on 16 vCPUs (AMD EPYC, Intel Xeon).", "r²SCAN+rVV10 force constants by finite differences in our DFT code (4 atoms): 38 s on 8 vCPUs (AMD EPYC)."]}